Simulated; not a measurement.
{"property": "migration barrier, by several methods", "host": "ZrO2", "host_structure": "monoclinic", "defect": "interstitial Au", "charge": 3, "unpaired_electrons": 0, "definition": "The highest point of the lowest path that was found on which the guest can travel without end in at least one direction, counted from the defect's lowest form (a form is a relaxed local minimum), at a fixed charge and spin. As for diffusion in equilibrium, the path needn't pass through that form, though a guest that starts there has to get out of it first. The guest may take a host atom's site while that atom stays beside it (within 3.3 Å for the lowest form, unless the path has a lower one, and about 4.7 Å on the way, or 0.3 Å more in the larger cell). It leaves out the energy to form the defect, and any trapping at others. That path is r²SCAN's, for travel within the (1 0 0) plane. A rough first look in r²SCAN tried the charges +3, +1 and −1. This one was taken as the lowest of those over part of the gap. It needn't be the stable one at a given Fermi level.", "in_every_method": "The structures are r²SCAN's, in fixed supercells on the host's r²SCAN lattice, and the other methods' values are at those. A method shares the doubts of those that it builds on. There is no zero-point, thermal or spin–orbit term, and the two functionals have no added dispersion term. The values are for supercells with no spin polarisation, and a state with opposite moments on two parts of the defect can be lower. A charged cell has a uniform background, and no correction, which would nearly cancel in a barrier.", "check_against_measurements": "The only measured barriers of interstitials in oxides were of H, Li and He in TiO₂, SnO₂ and In₂O₃. The methods agreed far better with each other than with those. The search can miss a lower form or path, which no later method would mend, and a measured barrier can include trapping or be along a harder direction.", "methods": [{"method": "r²SCAN", "program": "dft", "how": "Plane-wave PAW DFT, on the host's r²SCAN lattice, with the supercell fixed and all atoms free. Forms were relaxed from many starts and joined by climbing-image elastic bands, in r²SCAN at 420 eV, in 96 sites with one mean-value k-point. The search then went on from its low forms and hops in 240 sites with the Γ point. In all it took 174 relaxations and 160 bands in r²SCAN. r²SCAN's barrier is from single points on the deciding structures, at 520 eV with one mean-value k-point. Those runs were made earlier, and aren't among the times below.", "known_error": "It missed 5 measured barriers in oxides by 0.42 eV on average (at worst 1.16 too low).", "barrier_eV": 3.72}, {"method": "HSE06", "program": "dft", "how": "r²SCAN's value, plus the change from r²SCAN to HSE06 in self-consistent single points, in 96 sites at 520 eV with one mean-value k-point.", "known_error": "It missed 5 measured barriers in oxides by 0.44 eV on average (at worst 1.17 too low).", "barrier_eV": 3.52}, {"method": "RPA+ on r²SCAN's orbitals", "program": "dft", "how": "r²SCAN's value, plus the change from r²SCAN to exact exchange with random-phase correlation and a local short-range correction, evaluated once on r²SCAN's orbitals. That is for the whole cell of 96 sites at 500 eV, without the cores' correlation, at the one k-point (½, ½, 0).", "known_error": "It missed 5 measured barriers in oxides by 0.47 eV on average (at worst 1.16 too low). Another k-point moved its change by up to 0.24 eV in a test with a small gap, and by 0.03 or less in four others.", "barrier_eV": 3.82, "each_run_with_its_scf": ["28.4 minutes on 32 vCPUs, with 28 GiB", "30.8 minutes on 32 vCPUs, with 28 GiB"]}, {"method": "RPA+ on HSE06's orbitals", "program": "dft", "how": "HSE06's value, plus the change from HSE06 to exact exchange with random-phase correlation and a local short-range correction, evaluated once on HSE06's orbitals. That is for the whole cell of 96 sites at 500 eV, without the cores' correlation, at the one k-point (½, ½, 0).", "known_error": "It missed 5 measured barriers in oxides by 0.47 eV on average (at worst 1.16 too low). Other k-points moved its change by up to 0.05 eV in five hops in Si and Ge.", "barrier_eV": 3.84, "each_run_with_its_scf": ["34.1 minutes on 32 vCPUs, with 41 GiB", "37.7 minutes on 32 vCPUs, with 41 GiB"]}, {"method": "CCSD(T) embedded in RPA+", "program": "dft", "how": "The value in RPA+ on HSE06's orbitals, plus the change when coupled cluster with singles, doubles and perturbative triples replaces it for a region around the defect, in the same cell and at the same k-point. It keeps about 8 to 11 virtual natural orbitals for each occupied one, with an MP2 correction for more. The rest of the crystal stays in RPA+.", "known_error": "It missed 5 measured barriers in oxides by 0.46 eV on average (at worst 1.13 too low). A larger region or more virtual orbitals moved it by up to 0.03 eV in five simple closed-shell hops.", "why_null": "It wasn't run, since a region of whole shells, with all the nearest neighbours of the atoms that change, would have over about 48 occupied orbitals, the limit that was set for these machines' memory.", "barrier_eV": null}], "structures": {"about": "r²SCAN's places in the smaller cell, in Å, of the atoms near the change, at the minimum and then at the saddle, where like atoms are paired by nearness. The saddle needn't lie beside the minimum, so the arrows needn't show a single hop, and an atom's periodic image may be nearer to the guest than the place that is shown.", "unit_cell_ang": [[5.154, 0.0, 0.0], [0.0, 5.226, 0.0], [-0.872, 0.0, 5.259]], "supercell_ang": [[-1.744, 0.0, 10.518], [9.436, 0.0, 5.259], [-0.872, 10.451, 5.259]], "atoms": ["Au 0.00 0.00 0.00 → -1.10 -0.57 -0.70", "Zr -1.33 -2.51 -1.10 → -0.62 -2.94 -2.00", "O 0.47 -3.47 -0.79 → 0.46 -3.71 -0.58", "O -1.91 -3.91 -2.50 → -2.02 -4.14 -2.67", "O -0.52 -1.70 0.87 → -0.50 -1.59 0.86", "O -0.07 0.90 1.76 → 0.00 1.00 1.96", "O 0.07 -0.90 -1.76 → 0.35 -1.06 -1.97", "O 0.52 1.71 -0.87 → 0.52 1.64 -0.73", "O -2.85 -1.28 -0.03 → -2.93 -0.96 0.13", "O 0.93 -4.35 -3.44 → 0.65 -4.04 -3.18", "O -1.88 1.33 -2.45 → -1.70 0.88 -2.13", "O -2.32 -3.95 0.12 → -2.37 -3.97 0.09", "O -2.32 -1.35 -2.67 → -2.12 -1.58 -2.85", "O -2.41 1.28 0.18 → -2.32 1.47 0.32", "Zr 2.03 0.20 -1.74 → 1.88 0.30 -1.54", "Zr -2.03 -0.20 1.74 → -1.79 -0.09 1.85", "O 2.41 -1.28 -0.18 → 2.34 -1.25 -0.11", "Zr -3.50 0.22 -1.49 → -3.68 0.27 -1.47", "O 0.38 -1.73 -4.39 → 0.40 -1.73 -4.43", "Zr 1.33 2.52 1.10 → 1.27 2.37 1.12", "O 2.85 1.28 0.04 → 2.89 1.30 0.12", "Zr -0.80 -0.17 -3.73 → -0.77 -0.19 -3.84", "Zr -0.79 -5.46 -3.72 → -0.86 -5.57 -3.82", "Zr 1.66 -4.99 -1.54 → 1.73 -5.10 -1.49"]}, "run_times": ["r²SCAN single point, in the DFT code, 2 runs (97 atoms): 11 to 12 s each on 16 vCPUs (AMD EPYC).", "HSE06 single point, in the DFT code, 2 runs (97 atoms): 58 to 67 s each on 16 vCPUs (AMD EPYC).", "RPA+ single point on r²SCAN's orbitals, in the DFT code, 2 runs (97 atoms): 1,708 to 1,850 s each on 32 vCPUs (AMD EPYC).", "RPA+ single point on HSE06's orbitals, in the DFT code, 2 runs (97 atoms): 2,049 to 2,262 s each on 32 vCPUs (AMD EPYC)."]}